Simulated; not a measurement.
{"material": "amorphous LaAlO₃", "defect": "Si in place of Al", "method": "These results are calculated by density functional theory, in the hybrid HSE06 unless a key names another functional. The film is modelled by 6 periodic cells, with no surface, which were chosen from 8 for a low energy and a wide gap. First the learned potential PET-MAD-S 1.6 quenched them from the melt at about 60 K/ps, with springs to keep hot anions from pairing. r²SCAN then aged each by keeping whichever of over 100 local disturbances lowered it, and r²SCAN+rVV10 relaxed it to zero stress. Plain r²SCAN then relaxed its atoms once more. Each site is a random Al atom of a cell. The film only relaxes about the defect, and isn't melted or annealed with it, so an impurity that was there during growth may be bonded otherwise. Our plane-wave PAW DFT code relaxed each charge at fixed volume and spin, first in r²SCAN (500 eV) from distorted starts and from the neighbouring charges' structures, and then in HSE06 (450 eV) from the best of those, at the k-point (¼, ¼, ¼), with Γ too for the band edges. Spin–orbit coupling and zero-point motion are left out. Charged cells have Kumagai and Oba's correction, and vertical levels that of Gake et al., both in our own code, with the film's dielectric constants from perturbation theory in r²SCAN, at Γ in one to three of its cells.", "known_error": "In our tests, mostly on vacancies, H and main-group guests in oxides and nitrides, a site's thermodynamic level in HSE06 moved by 0.05 eV in VASP at the same structures (root mean square), by 0.2 in a cell four times as large, and by 0.2 with 60% more starts, which moved a mean of six sites by 0.1. Most hardly moved, and a few by 1 eV or more. Those starts moved HSE06's vertical levels by 0.4 eV, and formation energies in both HSE06 and r²SCAN by 0.2, apart from two sites in Si₃N₄. Where we compared them, HSE06's gaps of such cells lay from about 1.5 eV under measured ones (SiO₂ and AlN) to about 1 over (Nb₂O₅), so whether a level near an edge is in a real film's gap isn't settled.", "check_against_measurements": "In HSE06, eleven vertical levels in amorphous oxides were 0.9 eV from measured absorption, photoemission and detrapping energies (root mean square), which misses our bar of 0.6, though an absorption also has the attraction that these leave out. The error in a change was 1.2 eV, against 2.1 for predicting none. HSE06's thermodynamic levels in two silicate glasses failed against redox potentials in melts: under 80% of pairs were in order, and changes were worse than predicting none. A melt compensates each charge and these cells don't, and the errors follow the defect's charge, by about 1 eV for each unit.", "definitions": "A level is the Fermi level at which two relaxed charges are equal in energy, whatever barrier lies between them. A vertical level keeps the atoms of its first charge, and has no attraction between electron and hole. Each method's edges are its own highest filled and lowest empty levels of the same cell with nothing added. They can be tail states, and they and the film's own traps can lie on the miscoordinated atoms that a fast quench leaves. U is the level at which a charge gains an electron less that at which it loses one. It is given only at sites where every carrier is on or beside the defect, and the spin on the Si changes in both steps with no bond between anions made or broken, so its mean needn't be the difference of the mean levels. A carrier counts as spread if under about half of it lies in a sphere of 15 atoms' volume. So small a cell can't hold a shallow, hydrogen-like state. A state with no unpaired electron is spin-restricted. Each method has its own state of each charge, which is the lowest that it found, except that one with a spread carrier has to be 0.7 eV lower to count, and one with a carrier trapped elsewhere 0.5 eV. Charges that weren't tried can be lower, as the film itself can trap further carriers. A bond is any contact within 0.45 Å of the covalent radii's sum that no third atom bridges at over 80°. Formation energies have the Fermi level at the method's own valence edge, and exchange atoms with Si and fcc Al. They leave out what the glass itself gained, where undoing the defect shows a gain. If the Si held all the change, its formal valence would be the charge plus 3. An atom's spin or share is that in its Voronoi cell.", "charges_tried": ["+1", "0", "−1"], "site": "1 of 6", "place_angstrom": [3.34, 0.16, 5.91], "bonds_of_the_Al_that_was_there_in_r2scan": "O at 1.71, O at 1.74, O at 1.76, O at 1.76 Å", "the_host_cells_atoms_by_number_of_bonds_in_r2scan": {"Al": {"4": 18, "5": 3}, "La": {"6": 6, "7": 9, "8": 5, "9": 1}, "O": {"3": 19, "4": 42, "5": 2}}, "structure_before_relaxing_made_from_the_r2scan_host": {"lattice_angstrom": [[11.308, -0.097, 0.206], [-0.097, 11.416, 0.007], [0.204, 0.007, 11.607]], "positions_angstrom": {"Al1": [1.47, 2.74, 6.25], "Al2": [2.61, 8.55, 4.9], "Al3": [5.11, 5.37, 9.05], "Al4": [10.72, 0.56, 5.37], "Al5": [3.9, 3.0, 1.41], "Al6": [9.84, 9.94, 7.42], "Al7": [2.59, 4.5, 3.79], "Al8": [10.85, 7.65, 5.43], "Al9": [9.4, 4.23, 0.49], "Al10": [3.88, 0.74, 11.05], "Al11": [4.68, 2.21, 4.29], "Al12": [1.26, 10.45, 0.66], "Al13": [3.54, 9.13, 10.35], "Al14": [1.08, 6.88, 10.67], "Al15": [7.06, 7.38, 7.76], "Al16": [10.46, 9.15, 10.4], "Al17": [0.74, 9.8, 3.15], "Al18": [0.61, 4.41, 1.35], "Al19": [4.67, 7.02, 3.39], "Al20": [7.64, 9.97, 2.11], "La21": [6.93, 4.98, 2.39], "La22": [7.05, 3.17, 10.75], "La23": [7.0, 4.27, 6.32], "La24": [4.63, 10.68, 2.52], "La25": [1.61, 1.46, 2.86], "La26": [2.09, 5.69, 7.29], "La27": [3.55, 5.96, 0.56], "La28": [10.14, 7.19, 1.77], "La29": [7.06, 10.79, 10.01], "La30": [7.03, 7.64, 11.42], "La31": [4.37, 8.85, 7.37], "La32": [9.77, 5.81, 8.59], "La33": [1.37, 3.31, 9.9], "La34": [1.24, 11.2, 8.58], "La35": [10.24, 0.76, 11.65], "La36": [6.98, 11.3, 6.13], "La37": [7.73, 7.98, 4.71], "La38": [4.73, 2.14, 8.08], "La39": [10.33, 4.53, 4.85], "La40": [9.42, 1.89, 8.11], "La41": [8.16, 1.67, 3.16], "O42": [8.83, -0.09, 1.9], "O43": [5.46, 1.11, 10.31], "O44": [1.05, 4.07, 3.05], "O45": [3.28, 5.95, 3.18], "O46": [8.37, 1.33, 10.23], "O47": [6.22, 4.05, 8.69], "O48": [2.42, 3.74, 0.78], "O49": [3.03, 7.37, 6.08], "O50": [0.83, 0.72, 0.96], "O51": [9.27, 3.98, 6.99], "O52": [4.03, 8.61, 3.82], "O53": [9.3, 4.18, 10.26], "O54": [8.14, 8.28, 2.21], "O55": [8.94, 9.78, 10.97], "O56": [5.25, 9.03, 9.96], "O57": [11.01, 3.25, 0.4], "O58": [10.76, 9.21, 8.68], "O59": [0.01, 11.2, 3.86], "O60": [0.2, 9.25, 1.59], "O61": [5.29, 3.91, 0.98], "O62": [2.28, 4.11, 5.46], "O63": [8.03, 6.43, 6.65], "O64": [5.95, 1.5, 3.35], "O65": [5.06, 2.96, 5.77], "O66": [0.86, 5.82, 9.3], "O67": [6.89, 10.2, 3.76], "O68": [5.47, 5.98, 10.64], "O69": [3.55, 4.52, 8.88], "O70": [0.3, 2.2, 5.05], "O71": [9.04, 0.99, 5.26], "O72": [10.21, 4.85, 2.09], "O73": [9.87, 6.86, 4.19], "O74": [2.8, 9.53, 8.83], "O75": [7.05, 1.78, 7.45], "O76": [2.47, 1.4, 6.81], "O77": [3.68, 3.2, 3.19], "O78": [5.31, 6.98, 1.72], "O79": [2.21, 10.49, 2.44], "O80": [11.23, 1.38, 9.61], "O81": [0.78, 3.56, 7.61], "O82": [0.45, 10.33, 10.75], "O83": [5.43, 6.63, 7.86], "O84": [3.59, 0.8, 4.32], "O85": [8.13, 3.95, 4.2], "O86": [8.21, 5.77, 0.66], "O87": [6.28, 10.05, 0.96], "O88": [6.06, 6.34, 4.24], "O89": [0.99, 5.96, 0.57], "O90": [4.71, 11.34, 6.86], "O91": [3.79, 1.29, 1.13], "O92": [8.23, 3.04, 1.16], "O93": [2.86, 1.42, 9.79], "O94": [11.26, 6.31, 6.47], "O95": [3.17, 10.48, 11.45], "O96": [10.81, 7.54, 10.97], "O97": [0.94, 8.45, 4.29], "O98": [9.76, 8.92, 5.99], "O99": [7.98, 7.35, 9.24], "O100": [2.65, 7.69, 10.85], "O101": [6.69, 8.86, 6.8], "O102": [10.95, -0.05, 6.99], "O103": [2.56, 10.01, 5.87], "O104": [8.41, 10.8, 7.94], "Si105": [3.34, 0.16, 5.91]}}, "gap_in_hse06_ev": 5.22, "gap_in_r2scan_ev": 4.06, "levels": [{"charges": "+1/0", "above_valence_edge_in_hse06_ev": 4.47, "below_conduction_edge_in_hse06_ev": 0.74, "above_valence_edge_in_r2scan_ev": 3.66, "notes_on_hse06": ["Here a carrier lies mainly on the film's atoms beyond the defect's first neighbours at charge 0, in a trap that the film has anyway or that the defect made."]}, {"charges": "0/−1", "above_valence_edge_in_hse06_ev": 4.16, "below_conduction_edge_in_hse06_ev": 1.05, "above_valence_edge_in_r2scan_ev": 3.39, "notes_on_hse06": ["Here a carrier lies mainly on the film's atoms beyond the defect's first neighbours at charge 0, in a trap that the film has anyway or that the defect made."]}, {"charges": "+1/−1", "above_valence_edge_in_hse06_ev": 4.32, "below_conduction_edge_in_hse06_ev": 0.9, "above_valence_edge_in_r2scan_ev": 3.52}], "vertical_levels": [{"from_charge": "−1", "to_charge": "0", "above_valence_edge_in_hse06_ev": 1.27, "below_conduction_edge_in_hse06_ev": 3.94}], "states_in_hse06": [{"charge": "+1", "unpaired_electrons": 0, "lowest_of_the_charges_tried_at_fermi_levels": "below 4.32 eV", "formation_energy_in_r2scan_ev": -1.74, "correction_included_in_hse06_ev": 0.12, "bonds_of_the_added_Si": "O at 1.60, O at 1.62, O at 1.62, O at 1.64 Å", "unpaired_electrons_tried_in_either_method": [0], "starts": {"HSE06": 2, "r²SCAN": 9}, "largest_force_ev_per_angstrom": 0.035, "relaxed_positions_of_atoms_that_moved_over_0.15_angstrom": {"O90": [4.63, 11.37, 6.74]}}, {"charge": "0", "unpaired_electrons": 1, "carriers": "some trapped elsewhere in the film", "formation_energy_in_r2scan_ev": 1.91, "bonds_of_the_added_Si": "O at 1.60, O at 1.62, O at 1.63, O at 1.64 Å", "atoms_with_most_spin": [{"atom": "La41", "spin": 0.21, "from_the_added_atom_angstrom": 5.8, "bonds": "O at 2.27, O at 2.31, O at 2.39, O at 2.47, O at 2.52, O at 3.13 Å"}, {"atom": "La25", "spin": 0.2, "from_the_added_atom_angstrom": 3.9, "bonds": "O at 2.18, O at 2.45, O at 2.56, O at 2.62, O at 2.67, O at 2.74, O at 2.76, O at 2.97 Å"}], "other_minima": [{"uncorrected_energy_over_this_in_hse06_ev": 0.96, "unpaired_electrons": 1, "carriers": "on or beside the defect"}], "unpaired_electrons_tried_in_either_method": [1], "starts": {"HSE06": 2, "r²SCAN": 16}, "largest_force_ev_per_angstrom": 0.018, "relaxed_positions_of_atoms_that_moved_over_0.15_angstrom": {"La25": [1.44, 1.53, 2.85], "La35": [10.27, 1.0, 11.76], "La39": [10.32, 4.45, 4.68], "O42": [8.74, -0.1, 1.78], "O55": [8.79, 9.51, 10.98], "O81": [0.93, 3.51, 7.65], "O90": [4.63, 11.36, 6.74]}}, {"charge": "−1", "unpaired_electrons": 0, "carriers": "on or beside the defect", "lowest_of_the_charges_tried_at_fermi_levels": "above 4.32 eV", "formation_energy_in_r2scan_ev": 5.3, "correction_included_in_hse06_ev": 0.03, "bonds_of_the_added_Si": "O at 1.66, O at 1.70, O at 1.71, La at 3.12 Å", "other_minima": [{"uncorrected_energy_over_this_in_hse06_ev": 0.67, "unpaired_electrons": 2, "carriers": "some trapped elsewhere in the film"}, {"uncorrected_energy_over_this_in_hse06_ev": 1.03, "unpaired_electrons": 0, "carriers": "some trapped elsewhere in the film"}], "unpaired_electrons_tried_in_either_method": [0, 2], "starts": {"HSE06": 3, "r²SCAN": 22}, "largest_force_ev_per_angstrom": 0.011, "relaxed_positions_of_atoms_that_moved_over_0.15_angstrom": {"Al2": [2.72, 8.64, 4.98], "Al5": [3.9, 2.91, 1.54], "Al11": [4.83, 2.42, 4.5], "Al19": [4.64, 6.97, 3.24], "La21": [6.87, 4.81, 2.47], "La24": [4.56, 10.51, 2.45], "La25": [1.46, 1.48, 2.8], "La27": [3.6, 5.8, 0.36], "La29": [6.93, 10.82, 9.89], "La31": [4.49, 8.91, 7.55], "La38": [4.83, 1.92, 8.01], "La39": [10.44, 4.6, 4.93], "O42": [8.72, 0.01, 1.81], "O45": [3.36, 5.78, 3.08], "O46": [8.3, 1.38, 10.09], "O47": [6.12, 3.91, 8.67], "O48": [2.41, 3.61, 0.87], "O49": [3.03, 7.53, 6.23], "O51": [9.39, 3.97, 7.09], "O59": [-0.12, 11.21, 3.76], "O62": [2.13, 4.21, 5.41], "O64": [6.19, 2.51, 3.46], "O65": [4.86, 3.33, 5.95], "O67": [6.79, 10.38, 3.66], "O68": [5.73, 5.81, 10.64], "O69": [3.49, 4.86, 9.24], "O73": [10.0, 6.94, 4.17], "O75": [7.08, 1.91, 7.07], "O76": [2.64, 1.3, 6.62], "O77": [3.55, 2.98, 3.33], "O78": [5.2, 7.03, 1.56], "O81": [1.15, 3.45, 7.69], "O84": [4.65, 0.7, 4.93], "O85": [8.36, 4.05, 4.24], "O88": [6.08, 6.4, 4.09], "O89": [1.06, 5.82, 0.43], "O90": [5.39, 11.11, 7.85], "O97": [1.02, 8.62, 4.44], "O101": [6.74, 8.75, 6.67], "O103": [3.0, 10.2, 5.81], "Si105": [3.01, 0.34, 5.25]}}]}